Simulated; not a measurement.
{"formula": "Na2SrUF8", "space_group": "I-4m2", "property": "band gap", "method": {"name": "HSE06, without phonons or spin–orbit coupling", "program": "dft", "known_error": "We have no test on such magnets, and in our tests on four magnetic dioxides of actinides HSE06 missed the measured gap by 0.3 eV on average."}, "notes": ["Spin–orbit coupling, which is left out, splits a partly filled f shell, and may change this gap markedly.", "Coordinates of k are in the reciprocal axes of the conventional cell.", "The remaining notes are on the crystal's structure and ground state.", "The ground state's moments on uranium are the spins alone, without the orbital moments that spin–orbit coupling brings. The real moments on uranium, and their order, may be quite different, or they may vanish.", "An order of f orbitals can distort a crystal far more here than it really does.", "r²SCAN+U can choose the wrong magnetic order, or give one to a crystal that really has none."], "caution": "The crystal's structure or ground state is in some doubt; see the notes after the results.", "structure": {"cell": {"a": 5.566, "c": 11.218}, "sites": [["Na", "2a", 0, 0, 0], ["Na", "2c", 0, 0.5, 0.25], ["Sr", "2b", 0, 0, 0.5], ["U", "2d", 0, 0.5, 0.75], ["F", "16j", 0.2367, 0.2609, 0.8685]], "relaxed_in": "r²SCAN+U (U = 1 eV on uranium)", "starting_structure": "a calculated one from the Alexandria database"}, "values": {"band_gap_eV": 3.43, "gap_type": "direct", "valence_top_at": "zone-boundary point k = (0.5, 0, 0.5)", "conduction_bottom_at": "zone-boundary point k = (0.5, 0, 0.5)", "least_direct_gap_eV": 3.43, "band_gap_with_spin_orbit_eV": null, "sizes_of_the_largest_moments_within_atomic_spheres_μB": {"U": 1.71}}, "ground_state": {"method": "r²SCAN+U", "program": "dft", "energy_above_hull_meV_per_atom": 14, "band_gap_eV": 1.93, "band_gap_with_spin_orbit_eV": 1.73, "magnetic_order": "ferromagnetic", "kind_of_order_is_decided_in_this_method": false}, "notes_on_the_results": {"notes": ["Both edges belong to the majority spin.", "The valence bands are as high at the zone-boundary point k = (0.5, 0.5, 0), to within 0.01 eV.", "HSE06 with spin–orbit coupling isn't set up here for magnets. The change that the coupling makes in r²SCAN+U would leave a gap of 3.23 eV, but what it does to this partly filled shell there needn't hold in HSE06.", "The remaining notes are on the crystal's structure and ground state.", "The magnetic order is undecided, since the lowest states are too close to rank with confidence.", "An order of the f orbitals strains the crystal by up to 1.2% and shifts atoms by up to 0.04 Å, which is averaged out in the structure that is given."]}, "run_times": {"this_property": ["HSE06 single point with band energies, 2 runs (12 atoms, 50 k-points, bands at 5 k-points, spin-polarised): 2.2 to 4.9 min each on 16 vCPUs.", "PBEsol+U single point, 2 runs (12 atoms, 16 k-points, spin-polarised): 11 to 17 s each on 4 vCPUs (Intel Xeon).", "PBEsol+U search for the lowest filling of the orbitals (12 atoms, 16 k-points, spin-polarised, light settings): 35 s on 4 vCPUs (Intel Xeon).", "Together these used 2.0 vCPU-hours."]}}